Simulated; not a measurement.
{"material": "amorphous Sb₅₇Se₃₀Te₁₃", "family": "selector and phase-change alloys", "design": {"base": "Sb", "second": "Te", "second_percent": 13, "third": "Se", "third_percent": 30, "fourth": null, "fourth_percent": 0}, "nominal_atomic_percent": {"Sb": 57.0, "Se": 30.0, "Te": 13.0}, "method": "One cell of this glass, which learned potentials quenched from the melt and DFT then relaxed. One cell's values scatter about the glass's. The melts were cooled under a load, which was chosen to bring six trial glasses near their measured densities. So fast a quench leaves more disorder than a real glass has, and the composition may really crystallise or unmix. The cells were relaxed in r²SCAN+rVV10 at one k-point, without spin, first by VASP and then more tightly by our DFT code, which moved this cell's atoms by up to 0.18 Å. The density, the neighbours, the spectrum and HSE06's levels are our DFT code's, of the cells as it left them. The moduli, the formation energy and any dielectric constant are VASP's, of the cells as VASP had left them. A cell counts as relaxed if no force is over 0.15 eV/Å. A learned potential proposes how the ions follow a strain or a field, and directions in which it slides are pinned. That can leave one cell's modulus a fifth too high. The moduli are Voigt's averages, an upper bound. Neighbours are counted within 0.4 Å of the sum of their covalent radii but not across four-membered rings, and their means are over the atoms. The mean bond length averages each kind of bond's median. The formation energy is from the elements' crystals and molecules, whose runs had their own cutoff and k-meshes, with no correction. The electrons' responses are plain r²SCAN's. The spectrum is our DFT code's, of independent electrons on a 2×2×2 mesh, with the empty bands raised by HSE06's shift. Tauc's line is fitted where α is 100,000 to 400,000 per cm. The index is at 1550 nm, from that spectrum alone. The index leaves out the defects' absorption, below the Tauc gap or under 0.25 eV in r²SCAN. A nearly gapless cell's index can be a fifth from the others'. In plain r²SCAN this cell's gap is 0.32 eV at Γ, but 0.05 eV on the spectrum's mesh, so a gap at Γ overstates its band gap.", "check_against_measurements": {"summary": "Against measurements on chalcogenide films and glasses, this method's mean error, and its root-mean-square error in a change, were: density 3% low and 4% (32 cases, and 1 with no value); Young's modulus 14% low and 20% (32 cases); index 7% high and 11% (18 cases); dielectric constant κ 4% high and 24% (8 cases, and 2 with no value); Tauc gap 22% low and 29% (27 cases). Over amorphous materials of all sorts, they were 1% high and 2% for 50 bond lengths, and 1% high and 13% for 53 coordination numbers. Between like materials the Tauc gap did no better than predicting no change. There were too few cases to judge dielectric constant κ. No formation energy or thermal conductivity was compared. The check didn't have our DFT code's relaxation, spectra and levels, so the errors with those are untested.", "properties": {"density": {"bar": "met", "least_change_taken_as_resolved": "10%"}, "Young's modulus": {"bar": "missed, with an error in a change of 20%, against a bar of 13% and 44% for predicting no change", "least_change_taken_as_resolved": "22%"}, "refractive index": {"bar": "missed, with an error in a change of 11%, against a bar of 3.5% and 22% for predicting no change", "least_change_taken_as_resolved": "13%"}, "mean bond length": {"bar": "missed, with an error in a change of 2.7% among films, against a bar of 2% and 22% for predicting no change", "least_change_taken_as_resolved": "4%"}, "mean coordination number": {"bar": "missed, with an error in a change of 13% (15% among films), against a bar of 10% and 69% for predicting no change", "least_change_taken_as_resolved": "17%"}}, "failed": {"Tauc gap, between like materials": "an error in a change of 29%, against a bar of 9% and 24% for predicting no change"}}, "atoms_in_the_cell": {"Sb": 56, "Se": 30, "Te": 13}, "density_g_per_cm3": 5.711, "youngs_modulus_gpa": null, "mean_coordination": 2.808, "mean_bond_length_angstrom": 2.791, "formation_energy_ev_per_atom": -0.039, "refractive_index": 4.663, "tauc_gap_ev": 0.583, "bulk_modulus_gpa": null, "shear_modulus_gpa": null, "hse06_gap_between_levels_at_gamma_ev": 0.445, "failures": ["It gave no response to a field. As VASP had left it, its gap in r²SCAN is under 0.25 eV, which is too narrow for a finite field."], "structure_from_the_learned_potential": {"cubic_cell_side_angstrom": 14.478, "positions_angstrom": {"Sb": [[5.18, 3.615, 9.247], [1.357, 4.129, 10.14], [7.299, 4.873, 7.621], [4.233, 12.744, 2.262], [10.276, 12.635, 12.067], [2.519, 10.79, 4.818], [10.739, 9.828, 8.765], [6.673, 8.086, 13.008], [5.504, 14.291, 8.439], [1.064, 9.001, 8.642], [3.368, 5.603, 4.966], [8.497, 13.978, 5.469], [8.508, 1.097, 9.429], [7.721, 12.507, 7.855], [0.376, 12.73, 4.464], [0.814, 3.219, 13.892], [2.12, 10.916, 12.912], [4.367, 12.539, 10.541], [8.25, 4.189, 11.889], [7.111, 6.977, 5.189], [11.684, 12.859, 1.313], [3.435, 7.753, 9.905], [0.429, 14.334, 11.048], [12.529, 1.804, 4.808], [8.169, 11.157, 1.023], [9.473, 3.834, 9.231], [2.866, 6.171, 0.773], [6.685, 12.029, 3.533], [11.839, 8.474, 1.64], [8.13, 2.856, 3.069], [10.835, 10.487, 14.402], [12.132, 13.128, 6.798], [11.946, 6.531, 10.057], [5.836, 1.065, 2.619], [12.603, 2.066, 8.904], [11.722, 1.424, 13.299], [0.107, 9.145, 1.099], [5.984, 5.783, 11.051], [4.789, 2.66, 0.403], [0.486, 8.772, 4.335], [3.926, 0.525, 12.42], [5.847, 11.013, 13.637], [9.875, 5.737, 0.707], [5.124, 9.975, 9.292], [5.981, 10.662, 6.578], [11.493, 4.126, 6.207], [5.691, 5.436, 0.963], [12.257, 6.373, 4.632], [10.937, 9.592, 4.185], [4.546, 1.954, 5.029], [11.859, 3.098, 2.361], [7.604, 9.579, 10.601], [5.947, 9.191, 3.346], [14.019, 5.886, 14.229], [0.02, 0.166, 7.698], [0.773, 2.149, 5.637]], "Se": [[9.939, 5.208, 4.072], [8.004, 8.643, 1.905], [13.699, 4.255, 8.08], [5.38, 13.508, 0.015], [10.666, 0.396, 10.718], [10.328, 12.031, 3.604], [1.659, 11.715, 10.452], [2.308, 10.995, 7.395], [12.733, 13.473, 13.053], [13.111, 10.255, 5.496], [10.298, 0.599, 7.143], [12.08, 7.774, 7.76], [13.458, 1.581, 0.922], [11.703, 4.884, 13.474], [9.921, 1.044, 2.927], [12.422, 11.824, 9.06], [5.639, 4.887, 3.548], [1.6, 14.311, 13.412], [8.066, 9.139, 6.392], [14.116, 10.076, 13.16], [4.818, 7.195, 6.446], [9.123, 7.147, 13.062], [1.638, 0.527, 3.728], [11.384, 8.914, 11.084], [3.096, 4.881, 8.293], [3.231, 8.573, 12.409], [13.63, 2.403, 11.508], [2.936, 7.399, 3.167], [7.602, 6.937, 9.311], [8.511, 3.496, 0.466]], "Te": [[9.274, 13.99, 14.417], [0.21, 11.958, 1.749], [3.897, 13.908, 6.176], [7.303, 12.397, 11.447], [2.63, 1.242, 9.824], [2.434, 3.473, 1.852], [0.134, 6.705, 11.059], [3.209, 4.501, 12.432], [7.175, 2.039, 6.187], [0.975, 7.027, 6.522], [14.028, 5.198, 2.717], [3.987, 9.948, 1.281], [6.999, 1.64, 11.904]]}}, "structure_relaxed_by_dft": {"cubic_cell_side_angstrom": 14.664, "positions_angstrom": {"Sb": [[5.314, 3.627, 9.12], [1.416, 4.208, 10.236], [7.375, 5.015, 7.676], [4.186, 12.769, 2.093], [10.438, 12.837, 12.193], [2.375, 10.923, 4.957], [11.005, 9.924, 8.63], [7.009, 8.192, 12.924], [5.416, 14.446, 8.699], [1.104, 9.193, 8.897], [3.503, 5.836, 5.074], [8.536, 14.222, 5.61], [8.453, 1.022, 9.736], [7.559, 12.684, 7.837], [0.194, 12.809, 4.526], [0.907, 3.293, 14.111], [2.189, 10.991, 13.097], [4.45, 12.513, 10.724], [8.438, 4.226, 11.967], [7.236, 7.306, 5.348], [11.836, 12.885, 1.304], [3.569, 8.03, 10.091], [0.506, 14.538, 11.274], [12.632, 1.843, 4.958], [8.464, 11.26, 1.023], [9.431, 3.716, 9.296], [2.911, 6.262, 0.884], [6.591, 12.202, 3.584], [11.972, 8.584, 1.606], [8.174, 2.895, 3.04], [11.008, 10.539, 14.461], [12.266, 13.443, 6.921], [12.169, 6.68, 10.117], [5.859, 1.108, 2.679], [12.827, 2.169, 9.166], [11.908, 1.316, 13.613], [0.114, 9.27, 1.209], [6.084, 5.724, 11.188], [4.954, 2.755, 0.375], [0.448, 8.802, 4.526], [4.048, 0.546, 12.747], [6.22, 11.091, 13.76], [9.957, 5.891, 0.698], [5.274, 10.129, 9.242], [5.673, 11.274, 6.244], [11.668, 4.26, 6.241], [5.728, 5.665, 1.019], [12.436, 6.383, 4.492], [11.023, 9.674, 4.129], [4.625, 1.989, 5.187], [11.939, 2.926, 2.414], [7.781, 9.777, 10.6], [6.135, 9.32, 3.272], [14.132, 5.874, 14.656], [14.638, 0.191, 7.902], [0.685, 2.098, 5.784]], "Se": [[10.133, 5.184, 4.115], [8.255, 8.786, 1.885], [13.92, 4.296, 8.199], [5.602, 13.621, 0.037], [10.72, 0.429, 10.892], [10.577, 12.142, 3.599], [1.714, 11.726, 10.646], [2.097, 11.231, 7.505], [12.94, 13.608, 13.169], [13.18, 10.293, 5.53], [10.294, 0.555, 7.329], [12.384, 7.838, 7.797], [13.527, 1.343, 1.081], [11.872, 4.822, 13.878], [9.978, 1.05, 2.903], [12.558, 12.0, 9.093], [5.808, 5.137, 3.547], [1.695, 14.356, 13.603], [7.849, 9.724, 6.188], [14.425, 10.077, 13.416], [4.916, 7.48, 6.494], [9.478, 7.258, 13.166], [1.51, 0.401, 3.917], [11.452, 9.077, 11.02], [3.162, 4.953, 8.407], [3.407, 8.689, 12.598], [13.878, 2.342, 11.652], [2.96, 7.537, 3.23], [7.474, 7.021, 9.394], [8.564, 3.593, 0.493]], "Te": [[9.518, 14.211, 14.535], [0.135, 12.066, 1.799], [3.778, 14.176, 6.396], [7.465, 12.589, 11.513], [2.702, 1.31, 10.114], [2.554, 3.465, 1.824], [0.128, 6.789, 11.205], [3.089, 4.562, 12.693], [7.157, 1.974, 6.401], [1.161, 7.164, 6.714], [14.25, 5.024, 2.791], [4.243, 10.024, 1.174], [7.077, 1.735, 12.22]]}}, "structure_as_vasp_had_left_it": {"cubic_cell_side_angstrom": 14.671, "positions_angstrom": {"Sb": [[5.303, 3.595, 9.085], [1.418, 4.203, 10.27], [7.367, 5.0, 7.647], [4.185, 12.726, 2.1], [10.464, 12.845, 12.201], [2.369, 10.946, 4.975], [10.986, 9.948, 8.652], [6.98, 8.158, 12.949], [5.423, 14.459, 8.689], [1.071, 9.211, 8.92], [3.465, 5.822, 5.16], [8.528, 14.208, 5.573], [8.465, 1.006, 9.697], [7.576, 12.687, 7.832], [0.179, 12.829, 4.539], [0.922, 3.297, 14.118], [2.201, 11.026, 13.117], [4.477, 12.543, 10.754], [8.47, 4.193, 11.95], [7.211, 7.266, 5.361], [11.859, 12.918, 1.295], [3.548, 8.031, 10.092], [0.512, 14.528, 11.273], [12.647, 1.865, 4.964], [8.48, 11.299, 1.032], [9.451, 3.707, 9.251], [2.944, 6.277, 0.945], [6.582, 12.115, 3.597], [11.979, 8.587, 1.594], [8.192, 2.911, 3.006], [11.025, 10.566, 14.462], [12.276, 13.455, 6.907], [12.155, 6.695, 10.13], [5.893, 1.097, 2.633], [12.807, 2.18, 9.187], [11.919, 1.355, 13.604], [0.125, 9.266, 1.211], [6.108, 5.697, 11.175], [4.968, 2.776, 0.364], [0.438, 8.817, 4.536], [4.048, 0.554, 12.777], [6.236, 11.091, 13.761], [9.966, 5.897, 0.674], [5.248, 10.146, 9.251], [5.677, 11.227, 6.286], [11.683, 4.291, 6.256], [5.756, 5.675, 1.17], [12.431, 6.414, 4.484], [11.02, 9.689, 4.118], [4.617, 1.983, 5.133], [11.954, 2.964, 2.415], [7.757, 9.721, 10.595], [6.151, 9.243, 3.222], [14.163, 5.896, 14.653], [14.636, 0.21, 7.915], [0.697, 2.123, 5.798]], "Se": [[10.13, 5.206, 4.101], [8.309, 8.798, 1.858], [13.893, 4.315, 8.212], [5.601, 13.608, 0.042], [10.727, 0.437, 10.882], [10.582, 12.163, 3.585], [1.724, 11.77, 10.664], [2.081, 11.248, 7.526], [12.952, 13.639, 13.179], [13.173, 10.312, 5.531], [10.286, 0.559, 7.29], [12.34, 7.85, 7.8], [13.544, 1.379, 1.067], [11.903, 4.847, 13.863], [9.999, 1.071, 2.9], [12.562, 12.019, 9.089], [5.745, 5.04, 3.687], [1.689, 14.353, 13.615], [7.856, 9.689, 6.192], [14.44, 10.109, 13.432], [4.9, 7.502, 6.528], [9.461, 7.233, 13.135], [1.508, 0.416, 3.93], [11.487, 9.11, 11.039], [3.157, 4.961, 8.431], [3.392, 8.704, 12.597], [13.888, 2.355, 11.662], [2.96, 7.526, 3.29], [7.512, 6.994, 9.387], [8.592, 3.593, 0.443]], "Te": [[9.524, 14.233, 14.533], [0.134, 12.074, 1.809], [3.785, 14.171, 6.381], [7.493, 12.552, 11.501], [2.716, 1.317, 10.133], [2.56, 3.448, 1.827], [0.119, 6.8, 11.21], [3.11, 4.584, 12.697], [7.158, 1.976, 6.35], [1.116, 7.189, 6.75], [14.264, 5.053, 2.79], [4.25, 9.979, 1.155], [7.062, 1.716, 12.195]]}}, "notes_on_the_results": {"why_null": "Values of youngs_modulus_gpa, bulk_modulus_gpa and shear_modulus_gpa that aren't known to be sound are left out."}, "run_times": ["melt and quench on a learned NEP in LAMMPS, and an anneal on PET-MAD-S 1.6, 6 runs (99 to 101 atoms): 722 to 980 s each on 4 vCPUs (AMD EPYC).", "r²SCAN+rVV10 relaxation in our DFT code, 5 runs (99 to 101 atoms): 157 to 331 s each on 8 vCPUs (AMD EPYC, Intel Xeon).", "r²SCAN optical spectrum and HSE06 levels in our DFT code, 5 runs (99 to 101 atoms): 121 to 201 s each on 16 vCPUs (AMD EPYC)."]}